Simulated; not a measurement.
{"formula": "Sc3CrO6", "space_group": "R-3", "property": "relaxed structure and ground state", "method": {"name": "r²SCAN", "program": "dft", "in_general": "The crystal is relaxed with density functional theory in a plane-wave PAW code, using r²SCAN, a meta-GGA functional, with spin. DFT starts from a learned potential's guess (PET-MAD or PET-OMat) where that lies near the starting structure, and from the starting structure too where the guess goes far. A few collinear magnetic orders are tried wherever a moment survives, and the relaxation keeps the starting symmetry unless such an order lowers it. All this is at 0 K, for perfectly ordered crystals, without zero-point energy, spin–orbit coupling, a Hubbard U or long-range dispersion forces."}, "structure": {"cell": {"a": 8.771, "c": 10.213}, "sites": [["Sc", "18f", 0.0427, 0.2673, 0.2048], ["Cr", "3a", 0, 0, 0], ["Cr", "3b", 0, 0, 0.5], ["O", "18f", 0.0247, 0.2084, 0.4008], ["O", "18f", 0.0274, 0.1867, 0.8787]], "relaxed_in": "r²SCAN", "starting_structure": "a calculated one from the Alexandria database", "before_relaxation": {"space_group": "R-3", "cell": {"a": 8.86, "c": 10.345}, "sites": [["Sc", "18f", 0.0423, 0.267, 0.2058], ["Cr", "3a", 0, 0, 0], ["Cr", "3b", 0, 0, 0.5], ["O", "18f", 0.025, 0.2104, 0.4011], ["O", "18f", 0.0273, 0.1868, 0.8772]]}}, "values": {"volume_Å3_per_atom": 11.34, "density_g_per_cm3": 4.14, "formation_energy_eV_per_atom": -3.508, "cohesive_energy_eV_per_atom": 6.77, "band_gap_eV": 3.04, "least_direct_gap_eV": 3.06, "magnetic_order": "antiferromagnetic", "net_spin_moment_μB_per_formula_unit": 0.0, "largest_atomic_spin_moment_μB": 2.43}, "notes_on_the_results": {"notes": ["Relaxed Sc₃CrO₆: space group R-3, 20 atoms in the primitive cell, 11.34 Å³ per atom, 4.14 g/cm³", "Neighbours: Sc has 6 O at 2.05 to 2.17 Å. Cr1 has 6 O at 1.97 Å [CrO₆ octahedron, angles 85 to 95°]. Cr2 has 6 O at 2.00 Å [CrO₆ octahedron, angles 83 to 97°]. O1 has 1 Cr at 2.00 Å and 3 Sc (1 at 2.05 and 2 at 2.17 Å). O2 has 1 Cr at 1.97 Å and 3 Sc (1 at 2.09, 1 at 2.10 and 1 at 2.14 Å). The shortest Sc–Cr distance is 3.02 Å and Sc–Sc 3.23 Å.", "Formation energy: −3.508 eV per atom, from hcp Sc (space group P6_3/mmc, ferromagnetic in r²SCAN, unlike the real metal; the moments lower it by about 40 meV per atom), antiferromagnetic bcc Cr (space group Im-3m) and O₂ molecules.", "Magnetism: undecided, since the lowest states are too close to rank with confidence. One has a net moment of 1.5 μB per formula unit, and the results here are for another, which is antiferromagnetic, with no net moment. Spins are opposed in half of the Cr1–Cr2 pairs at 5.11 Å and in half at 5.34 Å. The spins form (001) layers 1.7 Å apart, two up and two down. The moments within atomic spheres, whose radii are about 0.4 of each atom's shortest bond and so grow with it, are Cr1 ±2.37, Cr2 ±2.43 μB.", "This is the lowest state found from eight collinear starts. On the structure relaxed from parallel spins, rougher runs with fewer k-points give the states these energies in meV per Cr, by the share of pairs that are opposed: this order (half of Cr1–Cr2 at 5.11 Å, half at 5.34 Å, all of Cr1–Cr1 at 6.10 Å and all of Cr2–Cr2 at 6.10 Å), −0.6; none of Cr1–Cr2 at 5.11 Å, 2/3 at 5.34 Å, 2/3 of Cr1–Cr1 at 6.10 Å and 2/3 of Cr2–Cr2 at 6.10 Å, −0.3; all of Cr1–Cr2 at 5.11 Å, 1/3 at 5.34 Å, 2/3 of Cr1–Cr1 at 6.10 Å and 2/3 of Cr2–Cr2 at 6.10 Å, −0.3; parallel, 0. With the full k-points, and relaxed only where that promised a gain, this state lies 0.6 meV per Cr below parallel spins. Relaxing this order promised next to no gain, so its structure is the one to which the parallel start relaxed. The gap depends on the order: in r²SCAN and on the same k-points, the other state, with a net moment of 1.5 μB per formula unit, has a gap that is 0.13 eV narrower. In the rougher runs, an opposed order at −0.6 meV per Cr has a gap in r²SCAN that is 0.21 eV wider than parallel spins'. The list leaves out further states, from −0.2 up.", "Band gap (r²SCAN): 3.04 eV, indirect. The least direct gap is 3.06 eV. That is in the zone of the magnetic cell, which is twice as large as the crystal's primitive cell and folds its bands."]}, "run_times": {"this_calculation": ["The learned potential PET-OMat, first guess at the structure, which DFT may not use (20 atoms): 12 s on 4 vCPUs (AMD EPYC).", "r²SCAN single point, 5 runs: from 7 s (20 atoms, 32 k-points, light settings) to 20 s (40 atoms, 16 k-points, spin-polarised, light settings) on 4 vCPUs (Intel Xeon), summing to 59 s.", "r²SCAN single point, 10 runs (spin-polarised): from 6 s (20 atoms, 196 k-points) to 2.0 min (80 atoms, 54 k-points) on 16 vCPUs, summing to 4.4 min.", "r²SCAN relaxation (20 atoms, 54 k-points, spin-polarised, 4 steps): 5 s on 16 vCPUs (AMD EPYC).", "r²SCAN single point with band energies, 2 runs (40 atoms, 108 k-points, spin-polarised): 59 s (bands at 41 k-points) and 70 s (bands at 43 k-points) on 16 vCPUs (AMD EPYC).", "Together these used 1.8 vCPU-hours."]}}